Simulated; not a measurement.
{"formula": "La2MgAg3Al4", "space_group": "P-4m2", "property": "plasma frequency and Fermi velocity", "method": {"name": "r²SCAN", "program": "The DFT code and BoltzTraP2 26.3.1", "known_error": "In our tests on 28 metals, its plasma frequencies missed the measured ones by 13% in the median and were mostly too high, most of all in the magnets Fe and FeSn, at 1.7 and 2.6 times the measured."}, "notes": ["BoltzTraP2 interpolated the bands from 243 irreducible k-points. The sums over the Fermi surface are at 300 K, without spin–orbit coupling. The plasma frequency is Drude's, unscreened. All electrons are taken to have one mean free path λ, which isn't calculated. Correlations that make electrons heavier are left out."], "structure": {"cell": {"a": 4.431, "c": 11.16}, "sites": [["La", "2g", 0, 0.5, 0.2565], ["Mg", "1a", 0, 0, 0], ["Ag", "1b", 0.5, 0.5, 0], ["Ag", "2g", 0, 0.5, 0.6259], ["Al", "1c", 0.5, 0.5, 0.5], ["Al", "1d", 0, 0, 0.5], ["Al", "2g", 0, 0.5, 0.8546]], "relaxed_in": "r²SCAN", "starting_structure": "a calculated one from the Alexandria database"}, "values": {"plasma_frequency_eV": 4.39, "rms_fermi_velocity_1e5_m_per_s": 5.65, "resistivity_times_mean_free_path_1e-16_ohm_m2": 15.2, "lowest_plasma_frequency_eV": 3.59, "highest_plasma_frequency_eV": 4.74, "resistivity_times_mean_free_path_along_best_axis_1e-16_ohm_m2": 13.2, "resistivity_times_mean_free_path_along_worst_axis_1e-16_ohm_m2": 22.0}, "ground_state": {"method": "r²SCAN", "program": "dft", "energy_above_hull_meV_per_atom": 58, "magnetic_order": "none"}, "notes_on_the_results": {"notes": ["The plasma frequency is 4.74 eV in the ab plane and 3.59 along c, with a root mean square of 4.39. On their own k-mesh, these sums have 0.51 states per eV and atom at the Fermi level.", "The resistivity times λ is 13.2 × 10⁻¹⁶ Ω m² in the ab plane and 22.0 along c, with a harmonic mean of 15.2."]}, "run_times": {"this_property": ["r²SCAN single point with band energies (10 atoms, 196 k-points, bands at 50 k-points): 29 s on 4 vCPUs (AMD EPYC).", "r²SCAN single point with band energies, 4 runs (10 atoms, 196 k-points): from 12 s (bands at 105 k-points) to 27 s (bands at 320 k-points) on 16 vCPUs (AMD EPYC), summing to 74 s.", "BoltzTraP2, band interpolation and Boltzmann transport, 3 runs (10 atoms, 7 bands): from 5 s (243 irreducible k-points) to 6 s (105 irreducible k-points) on 4 vCPUs (Intel Xeon), summing to 17 s.", "Together these used 23 vCPU-minutes."]}}